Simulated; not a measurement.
{"material": "amorphous Ga₂O₃", "defect": "I in place of O", "method": "These results are calculated by density functional theory, in the hybrid HSE06 unless a key names another functional. The film is modelled by 6 periodic cells, with no surface, which were chosen from 8 for a low energy and a wide gap. First the learned potential PET-MAD-S 1.6 quenched them from the melt at about 50 K/ps, with springs to keep hot anions from pairing. r²SCAN then aged each by keeping whichever of over 100 local disturbances lowered it, and r²SCAN+rVV10 relaxed it to zero stress. Plain r²SCAN then relaxed its atoms once more. Each site is a random O atom of a cell. The film only relaxes about the defect, and isn't melted or annealed with it, so an impurity that was there during growth may be bonded otherwise. Our plane-wave PAW DFT code relaxed each charge at fixed volume and spin, first in r²SCAN (500 eV) from distorted starts and from the neighbouring charges' structures, and then in HSE06 (450 eV) from the best of those, at the k-point (¼, ¼, ¼), with Γ too for the band edges. Spin–orbit coupling and zero-point motion are left out. Charged cells have Kumagai and Oba's correction, and vertical levels that of Gake et al., both in our own code, with the film's dielectric constants from perturbation theory in r²SCAN, at Γ in one to three of its cells.", "known_error": "In our tests, mostly on vacancies, H and main-group guests in oxides and nitrides, a site's thermodynamic level in HSE06 moved by 0.05 eV in VASP at the same structures (root mean square), by 0.2 in a cell four times as large, and by 0.2 with 60% more starts, which moved a mean of six sites by 0.1. Most hardly moved, and a few by 1 eV or more. Those starts moved HSE06's vertical levels by 0.4 eV, and formation energies in both HSE06 and r²SCAN by 0.2, apart from two sites in Si₃N₄. Where we compared them, HSE06's gaps of such cells lay from about 1.5 eV under measured ones (SiO₂ and AlN) to about 1 over (Nb₂O₅), so whether a level near an edge is in a real film's gap isn't settled.", "check_against_measurements": "In HSE06, eleven vertical levels in amorphous oxides were 0.9 eV from measured absorption, photoemission and detrapping energies (root mean square), which misses our bar of 0.6, though an absorption also has the attraction that these leave out. The error in a change was 1.2 eV, against 2.1 for predicting none. HSE06's thermodynamic levels in two silicate glasses failed against redox potentials in melts: under 80% of pairs were in order, and changes were worse than predicting none. A melt compensates each charge and these cells don't, and the errors follow the defect's charge, by about 1 eV for each unit.", "warnings": [], "definitions": "A level is the Fermi level at which two relaxed charges are equal in energy, whatever barrier lies between them. A vertical level keeps the atoms of its first charge, and has no attraction between electron and hole. Each method's edges are its own highest filled and lowest empty levels of the same cell with nothing added. They can be tail states, and they and the film's own traps can lie on the miscoordinated atoms that a fast quench leaves. U is the level at which a charge gains an electron less that at which it loses one. It is given only at sites where every carrier is on or beside the defect, so its mean needn't be the difference of the mean levels. A carrier counts as spread if under about half of it lies in a sphere of 15 atoms' volume. So small a cell can't hold a shallow, hydrogen-like state. A state with no unpaired electron is spin-restricted. Each method has its own state of each charge, which is the lowest that it found, except that one with a spread carrier has to be 0.7 eV lower to count, and one with a carrier trapped elsewhere 0.5 eV. Charges that weren't tried can be lower, as the film itself can trap further carriers. A bond is any contact within 0.45 Å of the covalent radii's sum that no third atom bridges at over 80°. Formation energies have the Fermi level at the method's own valence edge, and exchange atoms with solid I₂ and O₂ molecules. They leave out what the glass itself gained, where undoing the defect shows a gain. An atom's spin or share is that in its Voronoi cell.", "charges_tried": ["+1", "0", "−1"], "site": "1 of 6", "place_angstrom": [1.76, 3.19, 5.65], "bonds_of_the_O_that_was_there_in_r2scan": "Ga at 1.82, Ga at 1.96, Ga at 1.97 Å", "the_host_cells_atoms_by_number_of_bonds_in_r2scan": {"Ga": {"4": 16, "5": 20, "6": 6}, "O": {"2": 1, "3": 50, "4": 12}}, "structure_before_relaxing_made_from_the_r2scan_host": {"lattice_angstrom": [[11.111, 0.098, 0.059], [0.102, 10.433, 0.263], [0.052, 0.265, 10.515]], "positions_angstrom": {"Ga1": [1.2, 8.9, 10.68], "Ga2": [6.72, 6.31, 1.29], "Ga3": [4.69, 10.46, 4.02], "Ga4": [2.4, 1.36, 5.32], "Ga5": [0.75, 6.71, 3.29], "Ga6": [3.93, 7.1, 3.35], "Ga7": [7.64, 6.76, 4.57], "Ga8": [7.87, 10.58, 6.47], "Ga9": [4.87, 10.24, 7.3], "Ga10": [8.64, 5.41, 9.49], "Ga11": [9.61, 8.95, 4.11], "Ga12": [8.02, 1.93, 9.23], "Ga13": [0.39, 2.63, 6.72], "Ga14": [7.77, 4.08, 3.4], "Ga15": [0.97, 6.97, 7.98], "Ga16": [3.79, 9.96, 0.9], "Ga17": [10.51, 0.43, 1.22], "Ga18": [8.23, 3.24, 6.55], "Ga19": [3.12, 8.26, 6.11], "Ga20": [4.16, 3.68, 3.56], "Ga21": [2.59, 4.76, 1.36], "Ga22": [6.22, 7.37, 7.66], "Ga23": [4.3, 7.14, -0.04], "Ga24": [2.93, 4.66, 9.01], "Ga25": [0.08, 9.61, 6.34], "Ga26": [8.02, 1.29, 3.11], "Ga27": [6.53, 9.09, 2.54], "Ga28": [5.93, 2.19, 5.08], "Ga29": [11.17, 5.56, 0.23], "Ga30": [2.01, 1.66, 2.13], "Ga31": [10.14, 5.52, 5.84], "Ga32": [9.03, 7.78, 7.33], "Ga33": [10.0, 10.26, 9.36], "Ga34": [2.04, 0.91, 8.44], "Ga35": [4.84, 1.81, 9.4], "Ga36": [6.63, 9.51, 9.96], "Ga37": [2.34, 5.07, 5.67], "Ga38": [6.11, 4.3, 9.17], "Ga39": [0.19, 2.93, 9.98], "Ga40": [1.76, 9.59, 3.54], "Ga41": [5.45, 4.99, 6.27], "Ga42": [9.3, 7.79, 1.32], "O43": [0.67, 5.65, 4.84], "O44": [8.42, 4.74, 5.06], "O45": [9.87, 1.63, 9.94], "O46": [1.35, 1.06, 3.73], "O47": [4.57, 8.45, 7.22], "O48": [9.44, 6.3, 0.33], "O49": [6.98, 5.29, 10.53], "O50": [6.32, 3.35, 6.48], "O51": [10.19, 9.11, 7.94], "O52": [9.38, 10.47, 2.79], "O53": [3.31, 0.21, 2.27], "O54": [7.96, 6.62, 8.27], "O55": [5.05, 6.97, 1.65], "O56": [0.92, 10.22, 9.39], "O57": [5.86, 0.36, 5.68], "O58": [6.41, 2.52, 10.02], "O59": [6.35, 0.44, 2.95], "O60": [6.27, 6.57, 5.77], "O61": [1.62, 4.32, 10.32], "O62": [8.36, 1.51, 7.41], "O63": [7.78, 8.47, 3.81], "O64": [10.22, 7.58, 2.89], "O65": [8.16, 10.44, 9.82], "O66": [10.25, 4.5, 9.85], "O67": [0.38, 8.89, 4.62], "O68": [3.64, 5.74, 10.38], "O69": [8.52, 2.85, 2.34], "O70": [0.92, 5.52, 1.83], "O71": [4.03, 4.3, 5.38], "O72": [4.33, 3.49, 8.84], "O73": [3.28, 6.74, 5.17], "O74": [3.1, 8.75, 10.64], "O75": [2.18, 5.53, 7.55], "O76": [7.44, 8.9, 7.27], "O77": [5.54, 0.32, 8.58], "O78": [3.28, 0.93, 7.07], "O79": [2.23, 7.81, 2.95], "O80": [1.09, 9.78, 1.73], "O81": [7.93, 3.86, 8.5], "O82": [5.6, 9.77, 0.94], "O83": [10.49, 6.39, 7.51], "O84": [9.42, 10.05, 5.62], "O85": [0.97, 7.19, 9.83], "O86": [3.13, 3.08, 2.04], "O87": [3.21, 1.14, 9.99], "O88": [0.48, 1.89, 1.13], "O89": [9.24, 7.21, 5.5], "O90": [3.11, 9.82, 5.07], "O91": [5.81, 7.92, 9.49], "O92": [5.99, 3.47, 3.66], "O93": [4.11, 1.82, 4.41], "O94": [7.49, 8.07, 1.14], "O95": [7.46, 5.83, 2.9], "O96": [3.5, 5.32, 2.93], "O97": [1.15, 2.55, 8.43], "O98": [0.75, 0.82, 6.42], "O99": [10.28, 9.09, 0.47], "O100": [5.37, 5.64, 8.01], "O101": [7.83, 1.84, 4.92], "O102": [1.56, 8.43, 7.06], "O103": [5.03, 8.63, 3.61], "O104": [10.06, 3.75, 6.6], "I105": [1.76, 3.19, 5.65]}}, "gap_in_hse06_ev": 3.86, "gap_in_r2scan_ev": 2.68, "levels": [{"charges": "+1/0", "above_valence_edge_in_hse06_ev": 3.74, "below_conduction_edge_in_hse06_ev": 0.13, "above_valence_edge_in_r2scan_ev": 2.73}, {"charges": "0/−1", "above_valence_edge_in_hse06_ev": 3.06, "below_conduction_edge_in_hse06_ev": 0.8, "above_valence_edge_in_r2scan_ev": 2.14, "notes_on_hse06": ["Here a carrier lies mainly on the film's atoms beyond the defect's first neighbours at charge −1, in a trap that the film has anyway or that the defect made."]}, {"charges": "+1/−1", "above_valence_edge_in_hse06_ev": 3.4, "below_conduction_edge_in_hse06_ev": 0.47, "above_valence_edge_in_r2scan_ev": 2.43, "notes_on_hse06": ["Here a carrier lies mainly on the film's atoms beyond the defect's first neighbours at charge −1, in a trap that the film has anyway or that the defect made."]}], "vertical_levels": [{"from_charge": "0", "to_charge": "+1", "above_valence_edge_in_hse06_ev": 2.08, "below_conduction_edge_in_hse06_ev": 1.79}], "states_in_hse06": [{"charge": "+1", "unpaired_electrons": 0, "lowest_of_the_charges_tried_at_fermi_levels": "below 3.40 eV", "formation_energy_in_r2scan_ev": 2.61, "correction_included_in_hse06_ev": 0.42, "bonds_of_the_added_I": "Ga at 2.64, Ga at 2.67, Ga at 3.04 Å", "other_minima": [{"uncorrected_energy_over_this_in_hse06_ev": 0.1, "unpaired_electrons": 0}], "unpaired_electrons_tried_in_either_method": [0], "starts": {"HSE06": 2, "r²SCAN": 8}, "largest_force_ev_per_angstrom": 0.039, "relaxed_positions_of_atoms_that_moved_over_0.15_angstrom": {"Ga4": [2.35, 1.05, 5.3], "Ga8": [8.03, 10.56, 6.6], "Ga12": [8.04, 2.04, 9.47], "Ga13": [-0.36, 2.08, 6.98], "Ga18": [8.14, 3.5, 6.39], "Ga25": [0.08, 9.45, 6.29], "Ga26": [8.11, 1.28, 3.28], "Ga33": [9.92, 10.34, 9.19], "Ga35": [4.79, 1.89, 9.53], "Ga37": [2.37, 5.37, 5.66], "Ga40": [1.71, 9.47, 3.41], "O43": [0.67, 6.05, 4.94], "O45": [9.8, 1.68, 10.13], "O46": [1.38, 0.83, 3.6], "O51": [10.26, 8.97, 7.93], "O54": [7.94, 6.48, 8.19], "O57": [6.07, 0.52, 6.07], "O59": [6.41, 0.42, 3.18], "O62": [9.18, 1.22, 7.54], "O65": [8.04, 10.57, 9.68], "O71": [3.9, 4.27, 5.48], "O73": [3.45, 6.81, 5.15], "O77": [5.31, 0.28, 8.82], "O80": [1.02, 9.67, 1.64], "O97": [0.89, 2.46, 8.34], "O98": [0.7, 0.71, 6.29], "O99": [10.17, 9.18, 0.33], "O101": [7.92, 1.91, 5.13], "I105": [1.1, 3.31, 4.62]}}, {"charge": "0", "unpaired_electrons": 1, "carriers": "on or beside the defect", "formation_energy_in_r2scan_ev": 5.33, "bonds_of_the_added_I": "Ga at 2.91, Ga at 3.05 Å", "atoms_with_most_spin": [{"atom": "Ga13", "spin": 0.34, "from_the_added_atom_angstrom": 2.9, "bonds": "O at 1.82, O at 1.93, O at 1.98, I at 2.91 Å"}, {"atom": "I105", "spin": 0.19}], "unpaired_electrons_tried_in_either_method": [1], "starts": {"HSE06": 1, "r²SCAN": 16}, "largest_force_ev_per_angstrom": 0.02, "relaxed_positions_of_atoms_that_moved_over_0.15_angstrom": {"Ga4": [2.43, 1.09, 5.32], "Ga13": [0.5, 2.74, 6.48], "Ga14": [7.69, 4.06, 3.56], "Ga20": [4.03, 3.66, 3.66], "Ga37": [2.38, 5.41, 5.73], "O43": [0.75, 5.92, 5.01], "O44": [8.3, 4.63, 5.25], "O50": [6.22, 3.29, 6.59], "O69": [8.15, 2.91, 2.26], "O70": [0.97, 5.66, 1.79], "O71": [3.76, 4.22, 5.54], "O73": [3.48, 6.82, 5.21], "O88": [0.57, 1.77, 0.95], "O92": [5.86, 3.62, 3.9], "O104": [10.1, 3.8, 6.84], "I105": [-0.2, 3.33, 3.71]}}, {"charge": "−1", "unpaired_electrons": 0, "carriers": "some trapped elsewhere in the film", "lowest_of_the_charges_tried_at_fermi_levels": "above 3.40 eV", "formation_energy_in_r2scan_ev": 7.47, "correction_included_in_hse06_ev": -0.13, "bonds_of_the_added_I": "Ga at 2.91 Å", "trapped_pairs": [{"what": "a pair of electrons", "mainly_on": [{"atom": "I105", "share": 0.24}, {"atom": "Ga13", "share": 0.23, "from_the_added_atom_angstrom": 3.6, "bonds": "O at 1.84, O at 1.99, O at 2.04, Ga at 2.51 Å"}]}], "unpaired_electrons_tried_in_either_method": [0, 2], "starts": {"HSE06": 1, "r²SCAN": 26}, "largest_force_ev_per_angstrom": 0.03, "relaxed_positions_of_atoms_that_moved_over_0.15_angstrom": {"Ga13": [0.74, 2.82, 6.48], "Ga26": [7.9, 1.3, 3.0], "Ga37": [2.41, 5.38, 5.76], "O43": [0.78, 5.89, 4.99], "O44": [8.31, 4.66, 5.26], "O50": [6.27, 3.28, 6.62], "O69": [7.86, 2.87, 2.16], "O70": [1.11, 5.92, 1.7], "O71": [3.82, 4.24, 5.54], "O73": [3.48, 6.82, 5.26], "O79": [2.29, 7.86, 3.14], "O80": [1.04, 9.64, 1.77], "O88": [0.61, 1.71, 0.93], "O92": [5.9, 3.74, 4.0], "I105": [-0.46, 3.68, 3.17]}}]}